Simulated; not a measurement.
{"formula": "Sr2Cu3Ga4Ge", "space_group": "P-4m2", "property": "orbital make-up of the electronic states", "method": {"name": "r²SCAN, with Löwdin's projections of the states", "program": "our DFT code", "known_error": "In our tests on 61 crystals, our DFT code and VASP agreed within 0.05 eV on a centre and 1 point on a share nine times in ten, but another choice of orbitals often changes a share by 10 to 60% of itself, and typically moves a centre by 0.1 eV, or by 0.3 for an early metal's d and 0.7 for a metal's p."}, "notes": ["Our DFT code projects the states on free atoms' orbitals, made orthogonal by Löwdin's method, and our own script averages over energy, so counts and shares are approximate.", "A shell's centre is the mean energy of the middle 80% of its filled states, over all its element's atoms, and its marks are the means around their 10% and 90% points. Its count includes its share of the bonds, so a formally empty shell has one too.", "Energies are from the Fermi level, and states are counted down to −12 eV, or −17 for Ga 4s, Ga 4p, Ge 4s and Ge 4p. A shell may have gaps between its marks, so its centre is a mean and needn't be a level. Weight in a distant band can pull a mark far out, and the centre too.", "Densities of states are of both spins, and are converged to about 5%, except beside narrow peaks and in dips. Those at the Fermi level are averaged over about 0.1 eV, so beside a steep edge they take in its tail.", "The rest of the states lies in shells that aren't named, such as most elements' outer s, or in no orbital, as between the atoms. Most metals' empty p shells aren't projected on, so their neighbours' counts and shares take in part of that weight.", "The empty d shell of Sr is projected on for the shares, and not for the counts.", "The d shell of Sr is wide enough to take in part of the neighbours' states, so its weight at the Fermi level can be too high."], "structure": {"cell": {"a": 4.248, "c": 10.589}, "sites": [["Sr", "2g", 0, 0.5, 0.2537], ["Cu", "1a", 0, 0, 0], ["Cu", "2g", 0, 0.5, 0.6257], ["Ga", "1c", 0.5, 0.5, 0.5], ["Ga", "1d", 0, 0, 0.5], ["Ga", "2g", 0, 0.5, 0.8608], ["Ge", "1b", 0.5, 0.5, 0]], "relaxed_in": "r²SCAN", "starting_structure": "a calculated one from the Alexandria database"}, "values": {"filled_shells": {"Cu 3d": {"electrons_per_atom": 9.7, "centre_eV": -3.21, "lower_mark_eV": -3.8, "upper_mark_eV": -2.5}, "Ga 4s": {"electrons_per_atom": 1.4, "centre_eV": -6.17, "lower_mark_eV": -9.2, "upper_mark_eV": -1.7}, "Ga 4p": {"electrons_per_atom": 2.5, "centre_eV": -2.67, "lower_mark_eV": -7.0, "upper_mark_eV": -0.4}, "Ge 4s": {"electrons_per_atom": 1.4, "centre_eV": -8.79, "lower_mark_eV": -10.8, "upper_mark_eV": -3.2}, "Ge 4p": {"electrons_per_atom": 3.0, "centre_eV": -3.65, "lower_mark_eV": -7.4, "upper_mark_eV": -1.0}}, "states_at_the_fermi_level_per_eV_per_atom": 0.38, "mean_states_per_eV_per_atom_in_ranges_from_the_fermi_level": {"−1.5 to 0 eV": 0.41, "−0.3 to 0 eV": 0.38, "0 to 0.3 eV": 0.4, "0 to 1.5 eV": 0.31}, "shares_at_the_fermi_level_percent": {"Ga 4p": 47, "Sr 4d": 23, "Cu 3d": 9, "Ge 4p": 6, "Ga 4s": 5, "Ge 4s": 1, "the rest": 9}, "states_at_the_fermi_level_per_eV_per_atom_of_its_element": {"Sr 4d": 0.43, "Cu 3d": 0.11, "Ga 4s": 0.05, "Ga 4p": 0.45, "Ge 4s": 0.048, "Ge 4p": 0.22}}, "ground_state": {"method": "r²SCAN", "program": "our DFT code", "energy_above_hull_meV_per_atom": 81, "magnetic_order": "none"}, "notes_on_the_results": {"notes": ["Within 1.5 eV of the Fermi level the density of states, per eV and atom and averaged over about 0.1 eV, is highest (0.54) at −0.70 eV. Within 1.5 eV of the Fermi level it is lowest (0.17) at +1.40 eV."]}, "run_times": {"this_property": ["Our DFT code, r²SCAN single point with density of states, 2 runs (10 atoms, 324 k-points, 1,792-point k-mesh for the density of states): 41 to 50 s each on 16 vCPUs (AMD EPYC).", "Of these, the runs added for the analysis of the shells (methods run: r²SCAN) used 13 vCPU-minutes.", "Of these, the runs added for the analysis of the Fermi level (methods run: r²SCAN) used 11 vCPU-minutes.", "A calculation may also rest on runs that weren't added for it."]}}